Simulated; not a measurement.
{"formula": "Sc2FeCo3", "space_group": "P6_3/mmc", "property": "magnetic moments under pressure", "method": {"name": "r²SCAN, from cells of slightly less and more volume with the shape and atoms relaxed, at 0 K", "program": "dft", "known_error": "In our tests of r²SCAN on three strongly magnetic metals, the net moment's fall with pressure was within 12% of the measured one in two of them, but three times too small in YFe₂, and in 29 crystals whose d ln m/d ln V was 1 or more, another meta-GGA found no magnetic order in half, and typically differed by a factor of two in the rest."}, "notes": ["The remaining notes are on the crystal's structure and ground state.", "r²SCAN puts the magnetic metals Cr, Fe and Co too low in energy beside many of their compounds, so one that has been made can seem unstable, most of all where that element is among its competing phases.", "r²SCAN can give a metal moments that are too large, or that the real one lacks, and can choose the wrong order."], "values": {"log_moment_slope_with_log_volume": 0.95, "hydrostatic_bulk_modulus_GPa": 134}, "structure": {"cell": {"a": 4.956, "c": 7.908}, "sites": [["Sc", "4f", "1/3", "2/3", 0.0607], ["Fe", "2a", 0, 0, 0], ["Co", "6h", 0.8301, 0.6602, 0.25]], "relaxed_in": "r²SCAN", "starting_structure": "a calculated one from the Alexandria database"}, "ground_state": {"method": "r²SCAN", "program": "dft", "energy_above_hull_meV_per_atom": 10, "magnetic_order": "ferromagnetic"}, "notes_on_the_results": {"notes": ["With 2% less and more volume (steps of 0.02 in ln V), and the shape and atoms relaxed, in the same magnetic order, the pressure changes by +2.78 and −2.58 GPa, which is a bulk modulus of 134 GPa. Each 1% of volume changes a by 0.33% and c by 0.33%.", "The integral of the spin density's size, which is 1.66 μB per atom, changes by −1.96% when squeezed and by +1.86% when stretched, so d ln m/d ln V is 0.95. The net moment changes by −0.091 and +0.077 μB per formula unit.", "The remaining notes are on the crystal's structure and ground state.", "The crystal lies 10 meV per atom above another structure of this formula, one from Alexandria in space group R-3m."]}, "run_times": {"this_property": ["r²SCAN relaxation in a fixed cell, 5 runs (12 atoms, 700 k-points, spin-polarised): from 25 s (2 steps) to 63 s (4 steps) on 16 vCPUs (Intel Xeon), summing to 3.0 min."]}}